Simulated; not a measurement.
{"formula": "Sr6YAl(BO3)6", "space_group": "R-3", "property": "point defect", "of": {"defect": "N on O's site", "site": ["O", "18f", 0.0312, 0.8701, 0.151]}, "method": {"name": "HSE06 supercell at one k-point, with the atoms held where r²SCAN left them after a search in PBEsol, and corrected for its size", "program": "VASP 6.6.1, with our DFT code for the band gap and the permittivities, and pydefect 0.10.1 for the correction"}, "notes": ["Only the nearest neighbours are listed, so longer bonds may be left out.", "The remaining notes are on the crystal's structure and ground state.", "The gap in r²SCAN is typically 20 to 30% too narrow, by our tests."], "caution": "Some of these results are doubtful; see the notes after them.", "structure": {"cell": {"a": 12.164, "c": 9.089}, "sites": [["Sr", "18f", 0.042, 0.4725, 0.3045], ["Y", "3a", 0, 0, 0], ["Al", "3b", 0, 0, 0.5], ["B", "18f", 0.0573, 0.1901, 0.244], ["O", "18f", 0.0088, 0.2633, 0.195], ["O", "18f", 0.0312, 0.8701, 0.151], ["O", "18f", 0.0413, 0.1494, 0.3884]], "relaxed_in": "r²SCAN", "starting_structure": "a calculated one from the Materials Cloud three-dimensional crystals database, as copied in the data set Massive Atomic Diversity"}, "values": {"host_band_gap_eV": 6.82, "stable_charges": [1, 0, -1], "transition_levels": [{"charges": "+1/0", "above_valence_band_eV": 0.99, "below_conduction_band_eV": 5.83}, {"charges": "0/-1", "above_valence_band_eV": 2.84, "below_conduction_band_eV": 3.98}]}, "ground_state": {"method": "r²SCAN", "program": "our DFT code", "energy_above_hull_meV_per_atom": 0, "magnetic_order": "none"}, "notes_on_the_results": {"notes": ["Charges from +1 to −1 were calculated, in a supercell of 128 atoms whose images lie 12.2 Å apart. There, at one mean-value k-point, away from Γ, VASP relaxed eleven defect structures with PBEsol, and then, with r²SCAN, the best at each charge that the defect held. A relaxation stops, often at its first step in the second functional, once it is predicted to gain under 4 meV more in the first or 8 meV in the second, and that gain is counted. One that runs out of steps may have up to 50 meV left. The size correction (after Kumagai and Oba) uses a static permittivity of 10.1 to 10.4 by axis. Of three sites it is on the one that is lowest at a charge of −1, by 0.00 and 0.24 eV in PBEsol. Its other charges were started only there, and on another site its levels may differ.", "VASP then ran HSE06 on three of the defect's structures and on the perfect cell, with the atoms held. Those are the states that were stable in r²SCAN or might become so, and the hybrid hasn't tested any other charge. The valence-band top is the perfect cell's highest level, moved by r²SCAN's step from its k-point to the true top, and the gap of 6.8 eV is HSE06's by our DFT code.", "As the Fermi level rises through the gap, the defect's charge goes from +1 to 0, then −1. (+1/0) lies 0.99 eV above the valence-band top and 5.83 eV below the conduction-band bottom. (0/−1) lies 2.84 eV above the valence-band top and 3.98 eV below the conduction-band bottom.", "Counting from the valence-band top, the study from r²SCAN's energies, in the same gap, has (+1/0) at 0.88 eV; (0/−1) at 2.90 eV.", "At a charge of −1, it has 1 B at 1.42 Å and 1 Y at 2.18 Å, where O had 1 B at 1.39 Å and 1 Y at 2.26 Å. At a charge of 0, with one unpaired electron and 76% of the atoms' spin on one N, it has 1 B at 1.43 Å, where O had 1 B at 1.39 Å. At a charge of +1, it has 1 B at 1.39 Å, where O had 1 B at 1.39 Å, and lies 0.3 Å off the site.", "In the study in r²SCAN, the last hole at a charge of +1 is bound hardly more deeply, if at all, than one that traps itself in the perfect crystal, which gains 0.98 eV with its self-interaction avoided. So it may belong or pass to the host, and that charge may not be stable. HSE06 often makes so wide a gap too narrow, by a few tenths of an eV or, in the widest, by over 2 eV, so levels may lie further from one edge or both than is given, and one just inside the true gap may be missed."], "on_the_method": {"known_error": "Only two deep acceptors' levels were checked, which were 0.06 and 0.13 eV deeper than measured."}}, "run_times": {"this_property": ["Our DFT code, r²SCAN single point (32 atoms, 3×3×3 k-mesh): 13 s on 4 vCPUs (AMD EPYC).", "Our DFT code, HSE06 single point with band energies (32 atoms, 3×3×3 k-mesh, bands at 1 k-point): 1.7 min on 16 vCPUs (Intel Xeon).", "Our DFT code, r²SCAN single point with band energies (32 atoms, 4×4×4 k-mesh, bands at 4 k-points): 12 s on 16 vCPUs (Intel Xeon).", "Our DFT code, r²SCAN DFPT Γ-point phonons, permittivity and Born charges with their ground state (32 atoms, 3×3×3 k-mesh, further k-points of its own for the field's response): 59 s on 16 vCPUs (AMD EPYC).", "pydefect, finite-size charge corrections, 12 runs: 2 to 3 s each on 4 vCPUs, summing to 29 s.", "Its runs, timed or not, include those on the perfect crystal, and the semilocal search for the defect's structures."]}}